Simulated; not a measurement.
{"formula": "Ag8GaAl2", "space_group": "C2/m", "property": "plasma frequency and Fermi velocity", "method": {"name": "r²SCAN", "program": "The DFT code and BoltzTraP2 26.3.1", "known_error": "In our tests on 28 metals, its plasma frequencies missed the measured ones by 13% in the median and were mostly too high, most of all in the magnets Fe and FeSn, at 1.7 and 2.6 times the measured."}, "notes": ["BoltzTraP2 interpolated the bands from 7192 irreducible k-points. The sums over the Fermi surface are at 300 K, without spin–orbit coupling. The plasma frequency is Drude's, unscreened. All electrons are taken to have one mean free path λ, which isn't calculated. Correlations that make electrons heavier are left out."], "structure": {"cell": {"a": 14.437, "b": 4.135, "c": 6.398, "beta": 105.91}, "sites": [["Ag", "4i", 0.0965, 0, 0.4564], ["Ag", "4i", 0.1796, 0, 0.92], ["Ag", "4i", 0.3556, 0, 0.7978], ["Ag", "4i", 0.4546, 0, 0.2671], ["Ga", "2a", 0, 0, 0], ["Al", "4i", 0.2776, 0, 0.3573]], "relaxed_in": "r²SCAN", "starting_structure": "a calculated one from the Alexandria database"}, "values": {"plasma_frequency_eV": 6.99, "rms_fermi_velocity_1e5_m_per_s": 10.7, "resistivity_times_mean_free_path_1e-16_ohm_m2": 11.2, "lowest_plasma_frequency_eV": 6.87, "highest_plasma_frequency_eV": 7.17, "resistivity_times_mean_free_path_along_best_axis_1e-16_ohm_m2": 10.9, "resistivity_times_mean_free_path_along_worst_axis_1e-16_ohm_m2": 11.4}, "ground_state": {"method": "r²SCAN", "program": "dft", "energy_above_hull_meV_per_atom": 38, "magnetic_order": "none"}, "notes_on_the_results": {"notes": ["The plasma frequency is 7.17 eV at 29° from [101], 6.93 along b and 6.87 at 14° from [10−1], with a root mean square of 6.99. On their own k-mesh, these sums have 0.27 states per eV and atom at the Fermi level.", "The resistivity times λ is 10.9 × 10⁻¹⁶ Ω m² at 25° from the normal to the ab plane, 11.3 at 4° from [10−1] and 11.4 along b, with a harmonic mean of 11.2."]}, "run_times": {"this_property": ["r²SCAN single point with band energies, 20 runs (11 atoms, 240 k-points): from 13 s (bands at 121 k-points) to 30 s (bands at 799 k-points) on 16 vCPUs (AMD EPYC), summing to 7.7 min.", "BoltzTraP2, band interpolation and Boltzmann transport, 4 runs (11 atoms, 6 bands): from 11 s (914 irreducible k-points) to 41 s (2,573 irreducible k-points) on 4 vCPUs (AMD EPYC), summing to 77 s.", "BoltzTraP2, band interpolation and Boltzmann transport (11 atoms, 6 bands, 7,192 irreducible k-points): 2.0 min on 32 vCPUs (AMD EPYC).", "Together these used 3.2 vCPU-hours."]}}